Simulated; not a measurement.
{"formula": "AgSnO(PO4)", "space_group": "C2/c", "property": "point defect", "of": {"defect": "Sr on Ag's site"}, "method": {"name": "r²SCAN supercell at one k-point, searched from several starting structures in PBEsol, corrected for its size, and set against HSE06's band edges", "program": "VASP 6.6.1, with our DFT code for the band edges and the permittivity, and pydefect 0.10.1 for the correction"}, "notes": ["Charges from +1 to −1 were calculated, in a supercell of 80 atoms whose images lie 10.3 Å apart. There, at one mean-value k-point, away from Γ, VASP relaxed ten defect structures with PBEsol, and then, with r²SCAN, the best at each charge that the defect held. A relaxation stops, often at its first step in the second functional, once it is predicted to gain under 4 meV more in the first or 8 meV in the second, and that gain is counted. One that runs out of steps may have up to 50 meV left. The size correction (after Kumagai and Oba) uses a static permittivity of 8.1 to 11.5 by axis.", "The band edges are HSE06's, by our DFT code, 3.2 eV apart. Aligned by the mean electrostatic potential, HSE06's valence-band top lies 0.94 eV below r²SCAN's, and its conduction-band bottom 0.35 eV above r²SCAN's, whose gap is 1.91 eV with the supercell's settings. These values leave out spin–orbit coupling, which narrows the ground state's gap by 0.06 eV. Unless it is said below, a deep level stays put while those edges move, so its depth changes by that edge's shift.", "Only the nearest neighbours are listed, so longer bonds may be left out.", "The remaining notes are on the crystal's structure and ground state.", "r²SCAN puts Cu's and Ag's filled d levels too high, so such a compound's gap is typically 0.8 to 1.5 eV too narrow, and can close."], "caution": "Some of these results are doubtful; see the notes after them.", "structure": {"cell": {"a": 6.944, "b": 8.795, "c": 7.253, "beta": 116.1}, "sites": [["Ag", "4e", 0, 0.3363, 0.25], ["Sn", "4a", 0, 0, 0], ["P", "4e", 0, 0.6818, 0.25], ["O", "4e", 0, 0.0827, 0.25], ["O", "8f", 0.0905, 0.2173, 0.6317], ["O", "8f", 0.1779, 0.4233, 0.9006]], "relaxed_in": "r²SCAN", "starting_structure": "a calculated one from the Alexandria database"}, "values": {"stable_charges": null, "transition_levels": null, "formation_energy_with_fermi_level_at_valence_band_top_eV": null, "formation_energy_with_fermi_level_in_mid_gap_eV": null}, "ground_state": {"method": "r²SCAN", "program": "our DFT code", "energy_above_hull_meV_per_atom": 30, "magnetic_order": "none"}, "notes_on_the_results": {"notes": ["The defect's levels aren't settled, since at a charge of −1 the whole cell rearranged. Started from the same rearrangement, the perfect supercell gains nothing that matters in PBEsol, so the rearrangement is the defect's own, and reaches too far for this cell.", "The study goes on without counting those runs of the defect, so none of the numbers below is settled. That leaves no calculated state at a charge of −1, though one there may be stable. It may lie far lower, so any formation energy below may be far too high, and any charge beyond those that were calculated is a guess. As the Fermi level rises through the gap, the defect's charge goes from +1 to 0. (+1/0) lies 3.11 eV above the valence-band top and 0.08 eV below the conduction-band bottom: its electron traps itself on a single Sn (one with 6 O neighbours). That comes from the closed shell's own orbital, counted from the band edge, which avoids the self-interaction that spreads such a carrier. This level moves with that edge, so HSE06's shift is no part of its depth. In our tests an electron that spreads this far over its neighbours came out up to 1 eV deeper than in HSE06, where that charge often wasn't stable.", "At a charge of +1, it has 7 O at 2.30 to 2.66 Å, where Ag had 7 O at 2.23 to 2.76 Å. At a charge of 0 the defect has the trapped electron. 30% of its orbital is on one Sn, with 14% in all on two O nearby. The Sn's 6 bonds to O, of 1.95 to 2.19 Å, lengthen by between 0.06 and 0.18 Å.", "Formation energy, not settled: 1.01 eV with the Fermi level in mid-gap (−0.58 eV at the valence-band top and 2.53 eV at the conduction-band bottom), with chemical potentials, counted from the elements at 0 K, of −7.37 eV for Sr and 0.00 eV for Ag, in equilibrium with elemental Ag, solid SnO₂ from the Materials Project, solid Ag₃PO₄ (structure by analogy), solid AgSn₂(PO₄)₃ (structure by analogy) and solid SrSn(PO₄)₂ from the Materials Project. By these energies the crystal can't form from O₂ at 1000 K and 1 bar (−1.10 eV for O), so, of the growths that its competing phases allow, the one that needs the least of that gas is taken, whether or not it is the best. Where the energy is below zero, the defect would form until it had moved the Fermi level. These energies put the crystal 30 meV per atom above its competing phases of other formulas, so it is taken as level with them, which narrows the chemical potentials' range or fixes them.", "At a charge of −1 at least one starting structure didn't settle, or rearranged the whole cell, and is left out. At a charge of −1 the extra electrons spread widely from each of the search's usual starting structures that settled in PBEsol, whose conduction band lies too low. So four distorted starting structures were relaxed again at a k-point where that band lies 0.85 eV higher. The lowest structure that kept those electrons localised is the best at that charge back at the usual k-point, but its distortion reaches too far for this cell. A DX centre isn't ruled out.", "These further numbers aren't settled. A state at a charge of −1 isn't counted, since the whole cell rearranged. If it is counted, then by r²SCAN's own states, at +1 and −1, without the trapped one, (+1/−1) lies 0.19 eV below the conduction-band bottom. The distortion that traps the electron costs 0.86 eV, so that its light would peak at 2.25 eV."], "on_the_method": {"known_error": "Twenty donors' levels were 0.15 eV from measured ones on average, but the seven deeper than 0.1 eV were 0.4 off and the worst 1.4; formation energies were 0.5 eV off for Schottky and Frenkel pairs, nearly all in halides, and a like calculation of neutral oxygen vacancies was 0.8 eV off."}}, "run_times": {"this_property": ["Our DFT code, r²SCAN single point (16 atoms, 48 k-points): 16 s on 4 vCPUs (Intel Xeon).", "Our DFT code, HSE06 single point with band energies (16 atoms, 48 k-points, bands at 2 k-points): 29 s on 16 vCPUs (AMD EPYC).", "Our DFT code, r²SCAN single point with band energies (16 atoms, 100 k-points, bands at 4 k-points): 20 s on 4 vCPUs (Intel Xeon).", "Our DFT code, r²SCAN DFPT Γ-point phonons, permittivity and Born charges with their ground state (16 atoms, 84 k-points, further k-points of its own for the field's response): 1.9 min on 16 vCPUs (Intel Xeon).", "pydefect, finite-size charge corrections, 14 runs: 2 to 3 s each on 4 vCPUs, summing to 38 s.", "Its runs, timed or not, include those on the perfect crystal, and any on an element, but not those behind its hull of competing phases."]}}